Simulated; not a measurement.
{"formula": "Pd2MnSn", "space_group": "Fm-3m", "property": "formation and cohesive energy", "units": {"formation energy": "eV per atom", "cohesive energy": "eV per atom"}, "notes": ["The measured volume is a single paper's, mostly at room temperature, and other papers' can differ from it by 1 or 2%.", "These energies are for 0 K, without zero-point motion, and without spin–orbit coupling unless their method names it.", "The starting structure is a measured one from the Crystallography Open Database, with 4 atoms in the primitive cell.", "Each ground state has the lowest of a few collinear magnetic orders, which needn't be the real crystal's.", "A method without structure_from relaxed the crystal itself. Its time sums all of its runs on this crystal, with any search of magnetic orders. A method with structure_from starts from that ground state, whose runs its time leaves out, and so does one with relaxed_again_from, which then relaxes the crystal by its own method. Runs on elements and free atoms, which many crystals share, are mostly left out too. Machines differ, so like runs' times can differ severalfold. K-points are counted before symmetry."], "notes_on_several_methods": [{"methods": ["r²SCAN", "r²SCAN+D3", "r²SCAN+D4", "r²SCAN, corrected for spin–orbit coupling"], "note": "r²SCAN puts grey tin, the reference for Sn, too far below white tin, so a metal's formation energy can be about 0.1 eV too high for each Sn atom."}], "calculated": {"learned potentials": [{"method": "MACE-MPA-0 (a learned potential that was trained on PBE), at its own relaxed structure and not DFT's", "program": "UPET 0.3.1; MACE 0.3.16; ASE 3.30", "values": {"formation energy": -0.413}, "vCPU_hours": 0.46, "longest_run": "The learned potentials MACE-MPA-0, PET-MAD, PET-OMat and PET-OMATPES, relaxation in each (32 atoms): 55 s on 4 vCPUs (AMD EPYC)", "time_is_shared_with": ["PET-OMATPES", "PET-OMat"]}, {"method": "PET-OMat (a learned potential that was trained on PBE), at its own relaxed structure and not DFT's", "program": "UPET 0.3.1; MACE 0.3.16; ASE 3.30", "values": {"formation energy": -0.408}, "vCPU_hours": 0.46, "longest_run": "The learned potentials MACE-MPA-0, PET-MAD, PET-OMat and PET-OMATPES, relaxation in each (32 atoms): 55 s on 4 vCPUs (AMD EPYC)", "time_is_shared_with": ["PET-OMATPES", "MACE-MPA-0"]}, {"method": "PET-OMATPES (a learned potential that was trained on r²SCAN), at its own relaxed structure and not DFT's", "program": "UPET 0.3.1; MACE 0.3.16; ASE 3.30", "notes": ["In our tests against r²SCAN, PET-OMATPES's formation energies were typically 0.05 eV too low for each Mn (with a scatter of 0.07)."], "values": {"formation energy": -0.572}, "vCPU_hours": 0.46, "longest_run": "The learned potentials MACE-MPA-0, PET-MAD, PET-OMat and PET-OMATPES, relaxation in each (32 atoms): 55 s on 4 vCPUs (AMD EPYC)", "time_is_shared_with": ["PET-OMat", "MACE-MPA-0"]}], "the local density approximation": [{"method": "LDA", "program": "our DFT code", "notes": ["Its PAW files were made for PBE, and in tests two programs' LDA formation energies typically differed by 0.01 eV per atom, and by 0.02 in oxides."], "values": {"formation energy": -0.265}, "volume_above_measured_percent": -6.1, "magnetic_order": "ferromagnetic", "vCPU_hours": 0.15, "longest_run": "Our DFT code, LDA single point (16 atoms, 128 k-points, spin-polarised, light settings): 26 s on 4 vCPUs (AMD EPYC)"}], "GGAs": [{"method": "AM05", "program": "VASP 6.6.1", "values": {"formation energy": -0.388}, "volume_above_measured_percent": -3.2, "magnetic_order": "ferromagnetic", "notes_on_the_results": {"notes": ["Its formation energy is from fcc Pd (space group Fm-3m), fcc Mn (space group Fm-3m, not its usual form) and grey Sn (space group Fd-3m)."]}}, {"method": "BLYP", "program": "our DFT code", "values": {"formation energy": -0.262}, "volume_above_measured_percent": 8.2, "magnetic_order": "ferromagnetic", "vCPU_hours": 0.21, "longest_run": "Our DFT code, BLYP single point (16 atoms, 128 k-points, spin-polarised, light settings): 25 s on 4 vCPUs (AMD EPYC)", "notes_on_the_results": {"notes": ["Its formation energy is from fcc Pd (space group Fm-3m, ferromagnetic in BLYP, unlike the real metal), α-Mn (space group I-43m, taken as ferrimagnetic, unlike the real metal) and grey Sn (space group Fd-3m)."]}}, {"method": "PBE", "program": "VASP 6.6.1", "values": {"formation energy": -0.381}, "volume_above_measured_percent": 1.9, "magnetic_order": "ferromagnetic", "notes_on_the_results": {"notes": ["Its formation energy is from fcc Pd (space group Fm-3m, ferromagnetic in PBE, unlike the real metal), α-Mn (space group I-43m, taken as ferrimagnetic, unlike the real metal) and grey Sn (space group Fd-3m)."]}}, {"method": "PBE", "program": "our DFT code", "values": {"formation energy": -0.381}, "volume_above_measured_percent": 1.9, "magnetic_order": "ferromagnetic", "vCPU_hours": 0.12, "longest_run": "Our DFT code, PBE relaxation (4 atoms, 15×15×15 k-mesh, spin-polarised, 4 steps): 16 s on 4 vCPUs (AMD EPYC)", "notes_on_the_results": {"notes": ["Its formation energy is from fcc Pd (space group Fm-3m), α-Mn (space group I-43m, taken as ferrimagnetic, unlike the real metal) and grey Sn (space group Fd-3m)."]}}, {"method": "PBEsol", "program": "our DFT code", "values": {"formation energy": -0.357}, "volume_above_measured_percent": -2.9, "magnetic_order": "ferromagnetic", "vCPU_hours": 0.15, "longest_run": "Our DFT code, PBEsol single point (8 atoms, 256 k-points, spin-polarised, light settings): 17 s on 4 vCPUs (AMD EPYC)", "notes_on_the_results": {"notes": ["Its formation energy is from fcc Pd (space group Fm-3m), α-Mn (space group I-43m, taken as ferrimagnetic, unlike the real metal) and white Sn (space group I4_1/amd; PBEsol puts this form 26 meV per atom lower than grey Sn)."]}}, {"method": "PBEsol", "program": "VASP 6.6.1", "values": {"formation energy": -0.358}, "volume_above_measured_percent": -2.9, "magnetic_order": "ferromagnetic", "notes_on_the_results": {"notes": ["Its formation energy is from fcc Pd (space group Fm-3m, ferromagnetic in PBEsol, unlike the real metal), α-Mn (space group I-43m, taken as ferrimagnetic, unlike the real metal) and white Sn (space group I4_1/amd; PBEsol puts this form 30 meV per atom lower than grey Sn)."]}}, {"method": "revPBE", "program": "our DFT code", "values": {"formation energy": -0.409}, "volume_above_measured_percent": 4.2, "magnetic_order": "ferromagnetic", "vCPU_hours": 0.11, "longest_run": "Our DFT code, revPBE single point (16 atoms, 128 k-points, spin-polarised, light settings): 14 s on 4 vCPUs (AMD EPYC)", "notes_on_the_results": {"notes": ["Its formation energy is from fcc Pd (space group Fm-3m, ferromagnetic in revPBE, unlike the real metal), α-Mn (space group I-43m, taken as ferrimagnetic, unlike the real metal) and grey Sn (space group Fd-3m)."]}}, {"method": "RPBE", "program": "our DFT code", "values": {"formation energy": -0.418}, "volume_above_measured_percent": 5.0, "magnetic_order": "ferromagnetic", "vCPU_hours": 0.15, "longest_run": "Our DFT code, RPBE single point (16 atoms, 128 k-points, spin-polarised, light settings): 21 s on 4 vCPUs (AMD EPYC)", "notes_on_the_results": {"notes": ["Its formation energy is from fcc Pd (space group Fm-3m, ferromagnetic in RPBE, unlike the real metal), α-Mn (space group I-43m, taken as ferrimagnetic, unlike the real metal) and grey Sn (space group Fd-3m)."]}}], "GGAs with dispersion forces": [{"method": "BEEF-vdW", "program": "VASP 6.6.1", "values": {"formation energy": -0.437}, "volume_above_measured_percent": 4.9, "magnetic_order": "ferromagnetic", "notes_on_the_results": {"notes": ["Its formation energy is from fcc Pd (space group Fm-3m, ferromagnetic in BEEF-vdW, unlike the real metal), α-Mn (space group I-43m, taken as ferrimagnetic, unlike the real metal) and grey Sn (space group Fd-3m)."]}}, {"method": "optB86b-vdW", "program": "VASP 6.6.1", "values": {"formation energy": -0.384}, "volume_above_measured_percent": -0.7, "magnetic_order": "ferromagnetic", "notes_on_the_results": {"notes": ["Its formation energy is from fcc Pd (space group Fm-3m, ferromagnetic in optB86b-vdW, unlike the real metal), antiferromagnetic γ-Mn (space group I4/mmm, not its usual form) and white Sn (space group I4_1/amd; optB86b-vdW puts this form 23 meV per atom lower than grey Sn)."]}}, {"method": "optB88-vdW", "program": "VASP 6.6.1", "values": {"formation energy": -0.356}, "volume_above_measured_percent": 1.5, "magnetic_order": "ferromagnetic", "notes_on_the_results": {"notes": ["Its formation energy is from fcc Pd (space group Fm-3m, ferromagnetic in optB88-vdW, unlike the real metal), antiferromagnetic γ-Mn (space group I4/mmm, not its usual form) and grey Sn (space group Fd-3m)."]}}, {"method": "PBE+D3", "program": "our DFT code", "values": {"formation energy": -0.402}, "volume_above_measured_percent": -1.9, "magnetic_order": "ferromagnetic", "vCPU_hours": 0.15, "longest_run": "Our DFT code, PBE+D3 relaxation (4 atoms, 15×15×15 k-mesh, spin-polarised, 4 steps): 17 s on 4 vCPUs (AMD EPYC)", "notes_on_the_results": {"notes": ["Its formation energy is from fcc Pd (space group Fm-3m), antiferromagnetic γ-Mn (space group I4/mmm, not its usual form) and white Sn (space group I4_1/amd; PBE+D3 puts this form 49 meV per atom lower than grey Sn)."]}}, {"method": "rev-vdW-DF2", "program": "VASP 6.6.1", "values": {"formation energy": -0.375}, "volume_above_measured_percent": -0.3, "magnetic_order": "ferromagnetic", "notes_on_the_results": {"notes": ["Its formation energy is from fcc Pd (space group Fm-3m, ferromagnetic in rev-vdW-DF2, unlike the real metal), antiferromagnetic γ-Mn (space group I4/mmm, not its usual form) and grey Sn (space group Fd-3m)."]}}, {"method": "revPBE+D3", "program": "our DFT code", "values": {"formation energy": -0.424}, "volume_above_measured_percent": -3.2, "magnetic_order": "ferromagnetic", "vCPU_hours": 0.14, "longest_run": "Our DFT code, revPBE+D3 single point (16 atoms, 128 k-points, spin-polarised, light settings): 21 s on 4 vCPUs (AMD EPYC)", "notes_on_the_results": {"notes": ["Its formation energy is from fcc Pd (space group Fm-3m), antiferromagnetic γ-Mn (space group I4/mmm, not its usual form) and white Sn (space group I4_1/amd; revPBE+D3 puts this form 96 meV per atom lower than grey Sn)."]}}, {"method": "rVV10", "program": "VASP 6.6.1", "values": {"formation energy": -0.311}, "volume_above_measured_percent": 3.8, "magnetic_order": "ferromagnetic", "notes_on_the_results": {"notes": ["Its formation energy is from fcc Pd (space group Fm-3m, ferromagnetic in rVV10, unlike the real metal), antiferromagnetic γ-Mn (space group I4/mmm, not its usual form) and grey Sn (space group Fd-3m)."]}}, {"method": "vdW-DF-cx", "program": "VASP 6.6.1", "values": {"formation energy": -0.392}, "volume_above_measured_percent": -2.2, "magnetic_order": "ferromagnetic", "notes_on_the_results": {"notes": ["Its formation energy is from fcc Pd (space group Fm-3m), antiferromagnetic fcc Mn (space group Fm-3m, not its usual form) and white Sn (space group I4_1/amd; vdW-DF-cx puts this form 56 meV per atom lower than grey Sn)."]}}, {"method": "vdW-DF2", "program": "VASP 6.6.1", "values": {"formation energy": -0.234}, "volume_above_measured_percent": 12.2, "magnetic_order": "ferromagnetic", "notes_on_the_results": {"notes": ["Its formation energy is from fcc Pd (space group Fm-3m, ferromagnetic in vdW-DF2, unlike the real metal), antiferromagnetic γ-Mn (space group I4/mmm, not its usual form) and grey Sn (space group Fd-3m)."]}}, {"method": "vdW-DF3-opt2", "program": "VASP 6.6.1", "values": {"formation energy": -0.367}, "volume_above_measured_percent": -0.7, "magnetic_order": "ferromagnetic", "notes_on_the_results": {"notes": ["Its formation energy is from fcc Pd (space group Fm-3m, ferromagnetic in vdW-DF3-opt2, unlike the real metal), antiferromagnetic fcc Mn (space group Fm-3m, not its usual form) and white Sn (space group I4_1/amd; vdW-DF3-opt2 puts this form 13 meV per atom lower than grey Sn)."]}}, {"method": "BEEF-vdW, with its ensemble's spread", "program": "VASP 6.6.1", "relaxed_again_from": "r²SCAN", "magnetic_order_of_its_ground_state": "ferromagnetic", "uncertainty_of_the_calculation": {"formation energy": 0.15}, "values": {"formation energy": -0.437}}], "meta-GGAs": [{"method": "LAK", "program": "VASP 6.6.1", "values": {"formation energy": -0.427}, "volume_above_measured_percent": 7.2, "magnetic_order": "ferromagnetic", "notes_on_the_results": {"notes": ["Its formation energy is from fcc Pd (space group Fm-3m, ferromagnetic in LAK, unlike the real metal), antiferromagnetic δ-Mn (space group Im-3m, not its usual form) and grey Sn (space group Fd-3m)."]}}, {"method": "MS2", "program": "VASP 6.6.1", "notes": ["In our tests on magnetic metals, MS2's runs in VASP on one structure settled in states up to 0.17 eV per atom apart."], "values": {"formation energy": -0.501}, "volume_above_measured_percent": -0.6, "magnetic_order": "ferromagnetic", "notes_on_the_results": {"notes": ["Its formation energy is from fcc Pd (space group Fm-3m, ferromagnetic in MS2, unlike the real metal), antiferromagnetic distorted δ-Mn (space group I4/mmm, not its usual form) and white Sn (space group I4_1/amd; MS2 puts this form 101 meV per atom lower than grey Sn)."]}}, {"method": "OFR2", "program": "VASP 6.6.1", "notes": ["In our tests this functional took one or more elements, which it isn't run on, to energies that seem too low by over 0.1 eV per atom. A compound could do the same."], "values": {"formation energy": -0.413}, "volume_above_measured_percent": -2.1, "magnetic_order": "ferromagnetic", "notes_on_the_results": {"notes": ["Its formation energy is from fcc Pd (space group Fm-3m, ferromagnetic in OFR2, unlike the real metal), antiferromagnetic γ-Mn (space group I4/mmm, not its usual form) and grey Sn (space group Fd-3m)."]}}, {"method": "r²SCAN", "program": "our DFT code", "values": {"formation energy": -0.529, "cohesive energy": 4.2}, "volume_above_measured_percent": 0.3, "magnetic_order": "ferromagnetic", "vCPU_hours": 0.41, "longest_run": "Our DFT code, r²SCAN single point (16 atoms, 1,024 k-points, spin-polarised): 35 s on 16 vCPUs (AMD EPYC)"}, {"method": "r²SCAN", "program": "VASP 6.6.1", "values": {"formation energy": -0.528, "cohesive energy": 4.19}, "volume_above_measured_percent": 0.6, "magnetic_order": "ferromagnetic"}, {"method": "r²SCAN", "program": "ABINIT 10.8.3", "values": {"formation energy": -0.522}, "volume_above_measured_percent": 1.0, "magnetic_order": "ferromagnetic"}, {"method": "r²SCAN+D3", "program": "our DFT code", "values": {"formation energy": -0.547}, "volume_above_measured_percent": -1.3, "magnetic_order": "ferromagnetic", "vCPU_hours": 0.2, "longest_run": "Our DFT code, r²SCAN+D3 single point (16 atoms, 128 k-points, spin-polarised, light settings): 19 s on 4 vCPUs (AMD EPYC)", "notes_on_the_results": {"notes": ["Its formation energy is from fcc Pd (space group Fm-3m, ferromagnetic in r²SCAN+D3, unlike the real metal; the moments lower it by about 10 meV per atom), antiferromagnetic δ-Mn (space group Im-3m, not its usual form) and grey Sn (space group Fd-3m)."]}}, {"method": "r²SCAN+D4", "program": "our DFT code", "values": {"formation energy": -0.547}, "volume_above_measured_percent": -0.6, "magnetic_order": "ferromagnetic", "vCPU_hours": 0.48, "longest_run": "Our DFT code, r²SCAN+D4 single point (8 atoms, 864 k-points, spin-polarised): 29 s on 16 vCPUs (Intel Xeon)", "notes_on_the_results": {"notes": ["Its formation energy is from fcc Pd (space group Fm-3m, ferromagnetic in r²SCAN+D4, unlike the real metal; the moments lower it by about 10 meV per atom), antiferromagnetic δ-Mn (space group Im-3m, not its usual form) and grey Sn (space group Fd-3m)."]}}, {"method": "r²SCAN+rVV10", "program": "our DFT code", "values": {"formation energy": -0.55, "cohesive energy": 4.5}, "volume_above_measured_percent": -1.0, "magnetic_order": "ferromagnetic", "vCPU_hours": 0.34, "longest_run": "Our DFT code, r²SCAN+rVV10 relaxation (8 atoms, 338 k-points, spin-polarised, 5 steps): 29 s on 16 vCPUs (Intel Xeon)", "notes_on_the_results": {"notes": ["Its formation energy is from fcc Pd (space group Fm-3m, ferromagnetic in r²SCAN+rVV10, unlike the real metal; the moments lower it by about 10 meV per atom), antiferromagnetic δ-Mn (space group Im-3m, lower in r²SCAN+rVV10 than its usual form) and grey Sn (space group Fd-3m)."]}}, {"method": "SCAN", "program": "VASP 6.6.1", "values": {"formation energy": -0.518}, "volume_above_measured_percent": -0.7, "magnetic_order": "ferromagnetic", "notes_on_the_results": {"notes": ["Its formation energy is from fcc Pd (space group Fm-3m, ferromagnetic in SCAN, unlike the real metal), antiferromagnetic δ-Mn (space group Im-3m, not its usual form) and grey Sn (space group Fd-3m)."]}}, {"method": "r²SCAN+rVV10, corrected for spin–orbit coupling", "program": "our DFT code", "structure_from": "r²SCAN+rVV10", "spin_orbit_shift_from": {"formation energy": "r²SCAN+rVV10+SOC in our DFT code", "cohesive energy": "r²SCAN+rVV10+SOC in our DFT code"}, "values": {"formation energy": -0.544}, "vCPU_hours": 0.2, "longest_run": "Our DFT code, r²SCAN+rVV10+SOC single point with density of states (4 atoms, 13×13×13 k-mesh): 44 s on 16 vCPUs (AMD EPYC)", "notes_on_the_results": {"notes": ["Its formation energy is from fcc Pd (space group Fm-3m, ferromagnetic in r²SCAN+rVV10, unlike the real metal; the moments lower it by about 10 meV per atom), antiferromagnetic δ-Mn (space group Im-3m, lower in r²SCAN+rVV10 than its usual form) and grey Sn (space group Fd-3m)."]}}, {"method": "r²SCAN, corrected for spin–orbit coupling", "program": "our DFT code", "structure_from": "r²SCAN", "spin_orbit_shift_from": {"formation energy": "r²SCAN+SOC in our DFT code", "cohesive energy": "r²SCAN+SOC in our DFT code"}, "values": {"formation energy": -0.523}, "vCPU_hours": 0.25, "longest_run": "Our DFT code, r²SCAN+SOC single point with density of states (4 atoms, 13×13×13 k-mesh): 3.8 min on 4 vCPUs (Intel Xeon Platinum 8488C)"}], "hybrid functionals": [{"method": "B3LYP", "program": "our DFT code", "values": {"formation energy": -0.583}, "volume_above_measured_percent": 7.0, "magnetic_order": "ferromagnetic, undecided", "vCPU_hours": 8.2, "longest_run": "Our DFT code, B3LYP relaxation (8 atoms, 256 k-points, spin-polarised, 5 steps): 11 min on 16 vCPUs (AMD EPYC)", "notes_on_the_results": {"notes": ["Its formation energy is from fcc Pd (space group Fm-3m, ferromagnetic in the lowest state that our search found in B3LYP, unlike the real metal), antiferromagnetic δ-Mn (space group Im-3m, not its usual form) and grey Sn (space group Fd-3m)."]}}, {"method": "HSE06", "program": "our DFT code", "values": {"formation energy": -0.723}, "volume_above_measured_percent": 1.9, "magnetic_order": "ferromagnetic, undecided", "vCPU_hours": 4.2, "longest_run": "Our DFT code, HSE06 relaxation (8 atoms, 256 k-points, spin-polarised, 4 steps): 6.0 min on 16 vCPUs (AMD EPYC)", "notes_on_the_results": {"notes": ["Its formation energy is from fcc Pd (space group Fm-3m, ferromagnetic in the lowest state that our search found in HSE06, unlike the real metal; the moments lower it by about 50 meV per atom), antiferromagnetic δ-Mn (space group Im-3m, not its usual form) and grey Sn (space group Fd-3m)."]}}, {"method": "HSEsol", "program": "our DFT code", "values": {"formation energy": -0.746}, "volume_above_measured_percent": -1.3, "magnetic_order": "ferromagnetic, undecided", "vCPU_hours": 6.3, "longest_run": "Our DFT code, HSEsol relaxation (8 atoms, 256 k-points, spin-polarised, 5 steps): 11 min on 16 vCPUs (AMD EPYC)", "notes_on_the_results": {"notes": ["Its formation energy is from fcc Pd (space group Fm-3m, ferromagnetic in the lowest state that our search found in HSEsol, unlike the real metal), antiferromagnetic δ-Mn (space group Im-3m, not its usual form) and grey Sn (space group Fd-3m)."]}}, {"method": "PBE0", "program": "our DFT code", "values": {"formation energy": -0.738}, "volume_above_measured_percent": 2.0, "magnetic_order": "ferromagnetic, undecided", "vCPU_hours": 10, "longest_run": "Our DFT code, PBE0 relaxation (8 atoms, 256 k-points, spin-polarised, 4 steps): 17 min on 16 vCPUs (AMD EPYC)", "notes_on_the_results": {"notes": ["Its formation energy is from fcc Pd (space group Fm-3m, ferromagnetic in the lowest state that our search found in PBE0, unlike the real metal), antiferromagnetic δ-Mn (space group Im-3m, not its usual form) and grey Sn (space group Fd-3m)."]}}, {"method": "r²SCAN0", "program": "our DFT code", "values": {"formation energy": -0.736}, "volume_above_measured_percent": 0.8, "magnetic_order": "ferromagnetic, undecided", "vCPU_hours": 8.9, "longest_run": "Our DFT code, r²SCAN0 relaxation (8 atoms, 256 k-points, spin-polarised, 4 steps): 15 min on 16 vCPUs (Intel Xeon)", "notes_on_the_results": {"notes": ["Its formation energy is from fcc Pd (space group Fm-3m, ferromagnetic in the lowest state that our search found in r²SCAN0, unlike the real metal), antiferromagnetic δ-Mn (space group Im-3m, not its usual form) and grey Sn (space group Fd-3m)."]}}, {"method": "r²SCANh", "program": "our DFT code", "values": {"formation energy": -0.621}, "volume_above_measured_percent": 0.6, "magnetic_order": "ferromagnetic, undecided", "vCPU_hours": 11, "longest_run": "Our DFT code, r²SCANh relaxation (8 atoms, 256 k-points, spin-polarised, 4 steps): 24 min on 16 vCPUs (Intel Xeon)", "notes_on_the_results": {"notes": ["Its formation energy is from fcc Pd (space group Fm-3m, ferromagnetic in the lowest state that our search found in r²SCANh, unlike the real metal), antiferromagnetic δ-Mn (space group Im-3m, not its usual form) and grey Sn (space group Fd-3m)."]}}, {"method": "HSE06, corrected for spin–orbit coupling", "program": "our DFT code", "structure_from": "HSE06", "spin_orbit_shift_from": {"formation energy": "r²SCAN+SOC in our DFT code"}, "values": {"formation energy": -0.717}, "vCPU_hours": 0.55, "longest_run": "Our DFT code, r²SCAN+SOC single point with density of states (4 atoms, 13×13×13 k-mesh): 2.0 min on 16 vCPUs (Intel Xeon)", "notes_on_the_results": {"notes": ["Its formation energy is from fcc Pd (space group Fm-3m, ferromagnetic in the lowest state that our search found in HSE06, unlike the real metal; the moments lower it by about 50 meV per atom), antiferromagnetic δ-Mn (space group Im-3m, not its usual form) and grey Sn (space group Fd-3m)."]}}], "the RPA": [{"method": "RPA", "program": "VASP 6.6.1", "structure_from": "r²SCAN", "magnetic_order_of_its_ground_state": "ferromagnetic", "qualified_as": {"formation energy": "from α-Mn and white Sn"}, "uncertainty_of_the_calculation": {"formation energy": 0.04, "cohesive energy": 0.08}, "notes": ["In our two tests on magnetic alloys the RPA was no surer than r²SCAN.", "The RPA's orbitals, r²SCAN's and not PBEsol's, were chosen here partly because they matched measured energies and volumes slightly better, in tests that may have included this crystal."], "values": {"formation energy": -0.61, "cohesive energy": 3.83}}]}, "without_a_value": [{"methods": ["PBE+U in our DFT code"], "why": "Our set-up doesn't run it: PBE+U's Hubbard U and elements' energies were fitted to oxides, and don't hold in an alloy."}, {"methods": ["revTPSS in VASP"], "why": "Our set-up doesn't run it."}, {"methods": ["r²SCAN-L in VASP"], "why": "Our set-up doesn't run it."}, {"methods": ["AFQMC on cohesion, on r²SCAN in our DFT code"], "why": "Our set-up doesn't run it: This set-up of AFQMC has no energy for a free atom of Pd."}, {"methods": ["diffusion Monte Carlo on cohesion, on r²SCAN in our DFT code"], "why": "Our set-up doesn't run it: As it's set up here, diffusion Monte Carlo takes only an insulator without moments, and this crystal isn't one."}], "notes_on_the_results": {"notes_on_several_methods": [{"methods": ["r²SCAN", "r²SCAN, corrected for spin–orbit coupling"], "note": "Its formation energy is from fcc Pd (space group Fm-3m, ferromagnetic in r²SCAN, unlike the real metal; the moments lower it by about 10 meV per atom), antiferromagnetic δ-Mn (space group Im-3m, lower in r²SCAN than its usual form) and grey Sn (space group Fd-3m)."}]}}